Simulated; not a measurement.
{"formula": "Y3Ga5O12", "space_group": "Ia-3d", "property": "sound speeds, the Debye temperature, and rough estimates of the thermal conductivity", "method": {"name": "Christoffel's equation for sound, starting from the crystal as relaxed in LAK", "program": "VASP 6.6.1", "run_in": "LAK", "by_quantity": ["Debye temperature, longitudinal speed of sound, transverse speed of sound: LAK, from the elastic constants"], "in_general": "The elastic constants, from strained cells in the ground state's own method, give the speeds and the Debye temperature. Cahill's model gives the conductivity of a glass, and Slack's formula a rough one for the crystal, with no scattering calculated and the anharmonicity guessed from Poisson's ratio. In our test on 51 measured crystals, with r²SCAN's elastic constants, Slack's was typically off by a factor of 2.6, either way. The ground state's own program gives the stresses. Our own scripts fit the elastic constants to them, and apply the published formulas."}, "values": {"longitudinal_sound_speed_of_a_polycrystal_in_km/s": 7.21, "shear_sound_speed_of_a_polycrystal_in_km/s": 4.05, "Debye_mean_of_the_sound_speeds_in_km/s": 4.51, "highest_sound_speed_in_any_direction_in_km/s": 7.29, "lowest_sound_speed_in_any_direction_in_km/s": 3.9, "acoustic_impedance_of_a_polycrystal_in_MRayl": 40.6, "Debye_temperature_from_the_elastic_constants_in_K": 588, "least_lattice_thermal_conductivity_at_300_K_by_Cahill's_model_in_W/(m_K)": 1.3, "lattice_thermal_conductivity_at_300_K_by_Slack's_formula_in_W/(m_K)": 4.2}, "structure": {"cell": {"a": 12.393}, "sites": [["Y", "24c", 0.125, 0, 0.25], ["Ga", "16a", 0, 0, 0], ["Ga", "24d", 0.375, 0, 0.25], ["O", "96h", 0.0274, 0.0551, 0.6501]], "relaxed_in": "LAK", "starting_structure": "a measured one from the Crystallography Open Database"}, "notes_on_the_results": {"notes": ["Sound, from the elastic constants by VASP's LAK: in a polycrystal 7.21 km/s lengthwise and 4.05 in shear, from a bulk modulus of 170 GPa, a shear modulus of 92.6 GPa and a density of 5.63 g/cm³. Its acoustic impedance is 40.6 MRayl.", "The three waves' speeds in km/s are 7.10, 4.16 and 4.16 along a. Over all directions they range from 3.90 to 7.29.", "Debye temperature: 588 K, from a mean speed of 4.51 km/s, which is over the single crystal's directions and weights the slowest waves most.", "Cahill's model gives 1.30 W/(m K) at 300 K for the conductivity that its lattice would have as a glass, which is roughly the least that it could have.", "Slack's formula gives 4.2 W/(m K) at 300 K, for 80 atoms in the primitive cell and a Grüneisen parameter of 1.60, which is only guessed from Poisson's ratio, 0.27. No scattering of phonons was calculated."]}, "run_times": {"this_calculation": ["The learned potential PET-OMat, finite-difference Hessian to precondition DFT's relaxation, 2 runs (80 atoms): 16 to 17 s each on 4 vCPUs (AMD EPYC).", "VASP, LAK relaxation in a fixed cell for the elastic constants, 2 runs (80 atoms, 3×3×3 k-mesh): 69 min (3 steps) and 82 min (6 steps) on 32 vCPUs (AMD EPYC).", "Together these used 80 vCPU-hours."]}}